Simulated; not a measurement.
{"formula": "CaTe", "space_group": "Fm-3m", "property": "the gap and the moments in HISS, a hybrid with two range separations", "method": {"name": "a middle-range hybrid, starting from the crystal as relaxed in r²SCAN+rVV10", "program": "dft", "run_in": "HISS", "in_general": "HISS has exact exchange only at middle range (Lucero et al., 2012). Spin–orbit coupling and zero-point motion are left out. Allowing for those, in our tests it usually beat HSE06 in main-group semiconductors above 1.5 eV (tetrahedral ones mostly within 0.3), copper and silver halides, and wide-gap ionic crystals, though there it stays too narrow. Narrower gaps were too wide, and transition-metal oxides' by up to 3 eV. The DFT code gives the levels and the moments, and our own scripts find the band edges among them.", "caveats": ["Spin–orbit coupling, which is left out, may narrow this gap. In our tests on 257 tellurides, pooled over methods from PBE and r²SCAN to hybrids and G₀W₀, it took 0.2 eV off the gap in the median, and up to 0.6.", "The authors of HISS fitted its three parameters partly to the band gaps of a small set of solids, and this crystal may have been among them."]}, "notes": ["The DFT code calculated the crystal as relaxed in r²SCAN+rVV10, with no atom moved, in HISS, which has exact exchange only at middle range, on PBE: at most 36%, where two electrons are 0.8 Å apart, and none where they meet or are far apart."], "structure": {"cell": {"a": 6.348}, "sites": [["Ca", "4a", 0, 0, 0], ["Te", "4b", 0.5, 0.5, 0.5]], "relaxed_in": "r²SCAN+rVV10", "starting_structure": "a measured one from the Crystallography Open Database"}, "values": {"band_gap_by_HISS_in_eV": 2.63, "excess_of_the_least_direct_gap_over_the_band_gap_by_HISS_in_eV": 1.27}, "notes_on_the_results": {"notes": ["Band gap (HISS): 2.63 eV, indirect, from Γ to X. The least direct gap is 3.89 eV, at X. Spin–orbit coupling, which is left out, may narrow this gap. In our tests on 257 tellurides, pooled over methods from PBE and r²SCAN to hybrids and G₀W₀, it took 0.2 eV off the gap in the median, and up to 0.6. r²SCAN+rVV10's own gap is 1.88 eV, and its least direct gap is 3.01 eV."]}, "run_times": {"this_calculation": ["HISS single point with band energies (2 atoms, 5×5×5 k-mesh, bands at 1 k-point): 8 s on 16 vCPUs (Intel Xeon)."]}}